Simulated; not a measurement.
{"material": "amorphous Zr₄₅Si₂₉Ti₂₀Mo₆", "nominal_atomic_percent": {"Mo": 6.0, "Si": 29.0, "Ti": 20.0, "Zr": 45.0}, "how_its_cells_were_made": "The learned potential PET-MAD-S 1.6 cooled 6 melts of about 100 atoms (starting temperature 2400 to 2600 K) at 27 to 28 K/ps, with its pressure corrected to DFT's, to 45% of their starting temperature, and then to 300 K in a few ps. VASP, in r²SCAN at one k-point, without spin, then relaxed each glass's atoms and volume at 0 K. So fast a quench leaves more disorder than a real glass has, and the composition may really crystallise or unmix.", "cell": "Number 6 of 6. One cell's values scatter about the glass's.", "atoms_in_the_cell": {"Mo": 6, "Si": 29, "Ti": 20, "Zr": 45}, "structure": {"method": "A learned potential's quench, relaxed in r²SCAN by VASP.", "cubic_cell_side_angstrom": 12.32, "positions_angstrom": {"Mo": [[9.75, 1.66, 10.13], [4.78, 11.51, 11.69], [6.49, 4.9, 11.64], [8.68, 1.38, 3.3], [4.81, 4.39, 7.09], [8.94, 9.09, 4.9]], "Si": [[7.05, 7.28, 10.94], [11.02, 7.95, 0.89], [8.48, 1.58, 7.67], [10.39, 8.2, 8.87], [11.56, 8.77, 5.48], [4.03, 11.29, 6.24], [8.73, 3.92, 10.84], [3.95, 12.07, 1.96], [6.47, 2.59, 3.4], [7.39, 5.6, 7.57], [5.06, 1.15, 9.91], [11.17, 1.33, 2.75], [3.14, 6.44, 6.84], [1.6, 3.14, 10.55], [1.15, 7.84, 0.51], [1.96, 4.42, 2.4], [1.14, 0.37, 8.06], [7.92, 11.25, 3.51], [10.37, 11.41, 10.11], [5.31, 2.92, 0.53], [0.1, 0.85, 5.83], [5.84, 10.58, 7.73], [2.01, 11.17, 11.14], [6.92, 8.0, 3.6], [7.28, 11.01, 12.01], [2.3, 3.96, 6.75], [10.35, 4.5, 5.22], [4.92, 2.93, 5.13], [11.52, 5.79, 8.52]], "Ti": [[2.29, 8.6, 10.39], [12.01, 5.48, 1.2], [10.12, 1.9, 5.36], [7.51, 3.91, 1.6], [6.1, 9.86, 5.18], [8.95, 6.16, 9.62], [0.23, 10.32, 9.22], [5.85, 5.13, 3.77], [10.76, 0.33, 7.83], [1.57, 6.83, 2.81], [10.26, 3.73, 2.76], [1.91, 7.99, 5.14], [9.81, 2.45, 0.53], [6.71, 6.89, 1.27], [4.46, 5.07, 1.57], [3.11, 2.31, 8.63], [3.26, 5.01, 4.58], [10.22, 10.07, 7.29], [3.77, 8.93, 7.37], [12.09, 10.02, 11.93]], "Zr": [[6.81, 3.32, 8.97], [7.71, 11.78, 9.36], [3.21, 1.31, 12.02], [5.15, 6.51, 9.0], [3.29, 10.19, 3.93], [0.42, 5.7, 6.03], [5.83, 9.96, 1.89], [4.35, 7.12, 11.98], [11.1, 6.81, 3.6], [8.1, 11.73, 6.19], [9.7, 11.99, 0.53], [1.92, 5.48, 9.1], [7.61, 8.55, 8.07], [2.0, 5.32, 12.18], [6.57, 0.64, 1.54], [9.72, 3.9, 7.96], [0.57, 3.27, 4.36], [2.79, 1.39, 5.93], [7.66, 3.5, 5.66], [11.92, 7.2, 10.78], [0.13, 0.82, 10.57], [1.18, 10.65, 6.25], [9.27, 5.98, 0.34], [0.54, 11.95, 1.14], [5.5, 0.25, 4.26], [4.37, 3.96, 10.55], [3.72, 2.46, 2.72], [9.14, 9.07, 11.18], [9.71, 6.83, 6.55], [7.22, 1.68, 11.44], [8.94, 9.07, 2.06], [4.31, 7.56, 3.08], [8.52, 5.93, 3.5], [10.68, 11.42, 4.37], [3.43, 11.55, 8.88], [1.52, 0.36, 3.52], [5.53, 9.47, 10.34], [5.64, 1.09, 7.21], [2.91, 9.75, 0.94], [0.18, 9.42, 2.8], [5.74, 6.98, 5.9], [0.54, 2.6, 0.96], [0.16, 2.89, 7.91], [0.72, 8.02, 7.78], [11.41, 4.19, 10.78]]}}, "density": {"method": "The volume that VASP's r²SCAN gave after the learned potential's quench.", "known_error": "Against 31 measured amorphous metals it was 3% high on average, and its root-mean-square error in a change was 9%.", "g_per_cm3": 5.73}, "resistivity": {"method": "Calculated by the Kubo–Greenwood formula, in r²SCAN without spin, by our plane-wave PAW DFT code, at 500 eV on a shifted 3×3×3 mesh. The formula's delta function is broadened to a half-width of 0.1 eV at 1/e of its height. The conductivity is averaged over the axes. The structure is VASP's relaxed one, with no thermal motion, so the temperature enters only by the Fermi function. Spin–orbit coupling, localisation beyond the cell, and a real sample's impurities, voids and surfaces are left out.", "known_error": "It narrowly missed our bar on 93 measured amorphous metals with under 40% of Mn, Fe and Co. It was about 10% low on average, and the root-mean-square error of the logarithm was 26% (32% among films), against 53% for one constant. By a split made afterwards, the 71 that are based on transition metals give 21% against 28%, with 83% of clearly different pairs in the right order, where our bar is 85%. All ten that measure over 300 µΩ cm came out at 0.4 to 0.7 of that. Only one of the 93 held nitrogen, and none was a boride or phosphide of an early transition metal.", "at_300_k_microohm_cm": 191.0, "at_other_broadenings_microohm_cm": {"0.05 eV": 191.0, "0.2 eV": 190.0, "0.4 eV": 184.0}, "notes_on_the_results": {"cautions": ["Among the checked alloys that were calculated at 100 to 200 µΩ cm, one constant did as well as this method (22%), so a small difference from another such alloy may not be real."]}}, "density_of_states": {"method": "Our sums over the same levels, in r²SCAN without spin, by our plane-wave PAW DFT code, each broadened by exp(−x²/s²) with s = 0.15 eV, and counting both spins.", "known_error": "It wasn't checked against measurements. A measured Sommerfeld coefficient is larger than the bare one, by the electrons' coupling to vibrations and spins.", "at_the_fermi_level_per_ev_and_atom": 0.83}, "run_times": ["r²SCAN ground state and Kubo–Greenwood sums in our DFT code (100 atoms): 251 s on 16 vCPUs (AMD EPYC)."]}